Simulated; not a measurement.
{"formula": "Na5Ce3Te8", "space_group": "R-3m", "property": "a calculation that gave no result", "of": {"calculation": "the phonons' Boltzmann equation", "settings": {"functional": "r2SCAN", "temperature": 300, "grain": 100}}, "method": {"name": "the phonons' Boltzmann equation, for the crystal as relaxed in r²SCAN+rVV10", "program": "dft"}, "notes": ["The remaining notes are on the crystal's structure and ground state.", "r²SCAN leaves the 4f electron of trivalent Ce at the Fermi level, which can make an insulator a metal. A partly filled 4f shell has several states in r²SCAN, and a calculation can end in one that is up to 0.1 eV per atom above the lowest.", "r²SCAN+rVV10 can give a metal moments that are too large, or that the real one lacks, and can choose the wrong order."], "caution": "The crystal's structure or ground state is in some doubt; see the notes after the results.", "structure": {"cell": {"a": 9.029, "c": 21.942}, "sites": [["Na", "3a", 0, 0, 0], ["Na", "3b", 0, 0, 0.5], ["Na", "9d", 0.5, 0, 0.5], ["Ce", "9e", 0.5, 0, 0], ["Te", "6c", 0, 0, 0.2525], ["Te", "18h", 0.1622, 0.8378, 0.5878]], "relaxed_in": "r²SCAN+rVV10", "starting_structure": "a calculated one from the Alexandria database"}, "ground_state": {"method": "r²SCAN+rVV10", "program": "dft", "energy_above_hull_meV_per_atom": 41, "magnetic_order": "antiferromagnetic"}, "notes_on_the_results": {"notes": ["The conductivity isn't settled, since in 2 of the first 2 pairs of displaced supercells the electrons settled with other magnetic moments than the crystal's at rest. The supercells have other k-points and another smearing than the ground state, which can change a metal's moments too.", "The remaining notes are on the crystal's structure and ground state.", "In its magnetic order, a distortion shifts atoms by up to 0.03 Å, which is averaged out in the structure that is given."]}, "run_times": {"this_calculation": ["Drawing of randomly displaced supercells: 2 s on 4 vCPUs (AMD EPYC).", "r²SCAN+rVV10 single point, 2 runs (160 atoms, 2×2×2 k-mesh, spin-polarised): 14 to 16 min each on 32 vCPUs (Intel Xeon).", "r²SCAN+rVV10 single point, 2 runs (96 atoms, 2×2×2 k-mesh, spin-polarised): 9.2 to 12 min each on 16 vCPUs (Intel Xeon).", "Together these used 21 vCPU-hours."]}}